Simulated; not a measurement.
{"formula": "NdHO", "space_group": "P4/nmm", "property": "refractive index and optical absorption", "method": {"name": "r²SCAN by independent particles, moved to HSE06's gap, without excitons, local fields, phonons or spin–orbit coupling", "program": "our DFT code"}, "notes": ["The 4f electrons of Nd are held in the core, so every transition from or to them is missing, and the real crystal can absorb light below these onsets.", "The onsets share the error of HSE06's gap. In our tests on six semiconductors with 4f electrons in the core, HSE06's gap was narrower than the measured one, mostly an edge of absorption, by 0.35 eV on average and by up to 0.6.", "The remaining notes are on the crystal's structure and ground state.", "A real form can lie above another if it is made at high pressure or temperature. DFT can also misrank two forms, as r²SCAN puts rutile above anatase, and hcp Co above bcc.", "Nd is calculated as trivalent, with its 4f electrons held in the core, so their moment and levels are left out. Its PAW file is pslibrary's, regenerated with an added f projector that was set by agreement with VASP.", "The gap in r²SCAN is usually too narrow, but the 4f levels that are left out, above all Pr's and Tb's, can really lie inside a wide gap, and make the real one narrower still."], "caution": "The crystal's structure or ground state is in some doubt; see the notes after the results.", "structure": {"origin_choice": 2, "cell": {"a": 7.894, "c": 5.575}, "sites": [["Nd", "2a", 0.75, 0.25, 0], ["Nd", "2c", 0.25, 0.25, 0.0538], ["Nd", "4e", 0, 0, 0.5], ["O", "8i", 0.25, 0.5147, 0.2561], ["H", "8i", 0.25, 0.0206, 0.7529]], "relaxed_in": "r²SCAN", "starting_structure": "a calculated one from the Materials Project"}, "values": {"refractive_index_at_long_wavelengths": 2.09, "electronic_permittivity": 4.35, "refractive_index_at_589_nm": 2.15, "refractive_index_at_589_nm_by_polarisation": {"across c": 2.16, "along c": 2.13}, "birefringence_at_long_wavelengths": 0.028, "birefringence_at_589_nm": 0.038, "abbe_number": 23, "onset_of_direct_absorption_at_1_per_μm_eV": 4.05, "onset_above_band_gap_eV": 1.05, "onset_of_direct_absorption_at_10_per_μm_eV": 4.48, "direct_absorption_at_589_nm_per_μm": 0, "efficiency_of_an_ideal_solar_cell_0.5_μm_thick_by_direct_absorption_percent": 0.0}, "ground_state": {"method": "r²SCAN", "program": "our DFT code", "energy_above_hull_meV_per_atom": 25, "magnetic_order_without_4f_moments": "none"}, "notes_on_the_results": {"notes": ["Every transition is moved up by 0.66 eV, which makes the least direct gap 3.47 eV, as in HSE06. The band gap in HSE06 is 3.00 eV, and without phonons nothing is absorbed between the two.", "The transition across r²SCAN's least direct gap, at Z, is forbidden or nearly so: its Kane energy 2|p|²/m is under 0.01 eV. The first transition at that point whose mean Kane energy is 1 eV or more lies 1.23 eV higher.", "Direct absorption that is under 1 per μm, but can still matter in a thick piece, begins at the least direct gap of 3.47 eV.", "Some polarisation reaches 1 per μm at 4.04 eV, and at 4.51 eV all of them do, a spread of 0.47 eV. By axis, it is first reached at 4.04 eV across c and 4.51 eV along c.", "Up to 10 eV, the mean ε₂, smoothed, has peaks of 4.8 at 5.1 eV, 5.4 at 7.7 eV and 5.9 at 9.2 eV.", "Sunlight (AM1.5G) offers 1.9 mA/cm² above the band gap of 3.00 eV, of which a film 500 nm thick on a mirror, with no reflection at its front, absorbs 0.0 by direct transitions. With only the radiative loss of a perfect absorber with that gap, a film's efficiency would be 0.0%. With so indirect a gap a real film also absorbs with a phonon's help, as silicon does, and could be far more efficient.", "The remaining notes are on the crystal's structure and ground state.", "The crystal lies 25 meV per atom above another structure of this formula, one from our own calculations in space group P-62m."], "on_the_method": {"known_error": "We have no test with 4f electrons held in the core, and in our tests on 54 other crystals with direct gaps over 1.2 eV, it missed the refractive index measured below the gap by 3% on average."}}, "run_times": {"this_property": ["Our DFT code, HSE06 single point with band energies (24 atoms, 36 k-points, bands at 2 k-points): 2.0 min on 16 vCPUs (AMD EPYC).", "Our DFT code, r²SCAN single point with independent-particle optics, 2 runs (24 atoms, 48 k-points): 22 s (1 k-point for the optics, 79 empty bands) and 5.6 min (114 empty bands) on 4 vCPUs (AMD EPYC).", "Together these used 56 vCPU-minutes."]}}